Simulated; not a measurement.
{"formula": "AuGaTe2", "space_group": "P1", "property": "electric field gradients and quadrupole couplings", "method": {"name": "r²SCAN+rVV10", "program": "dft", "known_error": "These runs use's own PAW data, which differ from the ground state's."}, "notes": ["The gradients are for atoms at rest. Vzz is the tensor's principal value of largest size. A coupling is the size of eQVzz/h, for the isotope's tabulated quadrupole moment Q (Stone, IAEA, INDC(NDS)-0833, 2021). A site's number counts its element's sites in the structure's order.", "Spin–orbit coupling is left out, which can move the gradients at and beside Au and Te. In our tests it moved some heavy elements' by next to nothing, and Bi's in Bi₂Se₃ by over half.", "The remaining notes are on the crystal's structure and ground state.", "Without spin–orbit coupling, a narrow gap in r²SCAN+rVV10 of a compound of Sb, Te, Hg or Tl can be too wide as well as too narrow."], "caution": "The crystal's structure or ground state is in some doubt; see the notes after the results.", "values": {"sites": {"Au": {"Vzz_1e21_V_per_m2": 38.8, "asymmetry": 0.11, "Vzz_axis": "at 62° to its shortest bond (to Ga)", "isotope": "197Au", "quadrupole_coupling_size_MHz": 513, "highest_NQR_line_MHz": 257}, "Ga": {"Vzz_1e21_V_per_m2": 11.3, "asymmetry": 0.15, "isotope": "69Ga", "quadrupole_coupling_size_MHz": 46.8, "highest_NQR_line_MHz": 23.5}, "Te1": {"Vzz_1e21_V_per_m2": -24.3, "asymmetry": 0.29}, "Te2": {"Vzz_1e21_V_per_m2": -38.7, "asymmetry": 0.55}}}, "structure": {"cell": {"a": 4.31, "b": 4.782, "c": 5.886, "alpha": 90.92, "beta": 91.19, "gamma": 85.56}, "sites": [["Au", "1a", 0, 0, 0], ["Ga", "1a", 0.3808, 0.5982, 0.1069], ["Te", "1a", 0.4563, 0.2251, 0.7877], ["Te", "1a", 0.8656, 0.6863, 0.3591]], "relaxed_in": "r²SCAN+rVV10", "starting_structure": "a calculated one from the Alexandria database"}, "ground_state": {"method": "r²SCAN+rVV10", "program": "dft", "energy_above_hull_meV_per_atom": 86, "magnetic_order": "none"}, "notes_on_the_results": {"notes": ["By Löwdin's projections in the DFT code, Au's d orbitals hold 9.67 electrons, and dxy + dx²−y² − (dxz + dyz)/2 − dz² is −0.12, with z along the axis of Vzz. These counts move charge from anions to cations, so they compare only between sites with like neighbours, and to about 0.03 electron. A positive imbalance makes Vzz more positive, but uneven p orbitals, which aren't counted, often outweigh it.", "The gradient at Au is less sure than the known error says. Those of linear gold(I) were 11 to 38% too small, and those of square-planar gold(III) up to 1.9 mm/s off, most of all where the measured one is near zero.", "The remaining notes are on the crystal's structure and ground state.", "Another structure of this formula, one built by analogy with a form of AuAlTe₂, in space group Ibam, lies 83 meV per atom below the crystal.", "We don't give the band gap with spin–orbit coupling, which is in doubt."]}, "run_times": {"this_property": ["r²SCAN+rVV10 single point with electric field gradients (4 atoms, 320 k-points): 35 s on 4 vCPUs (Intel Xeon).", "r²SCAN+rVV10 single point (4 atoms, 320 k-points): 52 s on 4 vCPUs (Intel Xeon).", "Together these used 5.8 vCPU-minutes."]}}